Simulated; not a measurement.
{"material": "amorphous Ti₄₈La₃₅Hf₁₇ oxide", "nominal_atomic_percent": {"Hf": 6.02, "La": 12.39, "O": 64.6, "Ti": 16.99}, "how_its_cells_were_made": "The learned potential PET-MAD-S 1.6 cooled 6 melts of about 99 atoms (starting temperature 3800 to 4200 K) at 84 to 91 K/ps, with its pressure corrected to DFT's, to 45% of their starting temperature, and then to 300 K in a few ps. VASP, in r²SCAN+rVV10 without spin, then relaxed each glass's atoms and volume at 0 K. Springs kept the hot anions from pairing. So fast a quench leaves more disorder than a real glass has, and the composition may really crystallise or unmix.", "cell": "Number 2 of 6. One cell's values scatter about the glass's.", "atoms_in_the_cell": {"Hf": 6, "La": 12, "O": 64, "Ti": 17}, "structure": {"method": "A learned potential's quench, last relaxed in r²SCAN+rVV10 by our DFT code.", "cubic_cell_side_angstrom": 10.9, "positions_angstrom": {"Hf": [[10.27, 3.29, 4.78], [2.28, 9.81, 5.79], [7.26, 0.41, 8.4], [7.99, 7.38, 8.67], [10.47, 6.52, 6.4], [7.57, 0.15, 0.95]], "La": [[7.13, 2.82, 3.26], [1.83, 6.01, 3.37], [3.6, 1.58, 8.4], [9.83, 10.88, 5.75], [6.82, 7.62, 1.25], [6.66, 8.33, 5.53], [7.51, 3.6, 6.8], [10.39, 2.26, 9.49], [3.01, 4.62, 10.73], [7.04, 4.1, 10.46], [10.37, 7.07, 0.43], [2.44, 2.05, 3.32]], "O": [[1.41, 0.84, 9.49], [9.5, 0.62, 0.15], [5.38, 2.34, 4.98], [5.86, 7.32, 3.49], [9.56, 4.79, 5.98], [10.66, 6.86, 4.48], [2.78, 10.53, 3.88], [0.59, 9.42, 4.51], [0.3, 2.36, 1.24], [0.5, 5.74, 8.22], [5.14, 4.06, 7.33], [3.81, 4.61, 3.88], [8.44, 9.26, 0.37], [2.79, 7.84, 4.67], [9.97, 7.94, 9.13], [5.18, 10.36, 8.45], [1.45, 0.2, 1.61], [1.69, 5.6, 5.94], [0.28, 2.93, 6.73], [4.75, 2.9, 10.07], [6.6, 0.55, 10.23], [9.23, 3.89, 3.1], [4.93, 8.14, 10.55], [8.99, 7.33, 2.31], [8.11, 2.51, 8.75], [1.19, 8.01, 7.0], [3.79, 6.41, 1.6], [5.93, 1.64, 7.41], [5.92, 7.63, 7.99], [7.79, 9.33, 8.85], [2.95, 3.21, 6.15], [3.39, 2.97, 1.39], [6.16, 9.88, 1.87], [0.35, 9.45, 10.62], [5.4, 10.12, 4.52], [3.68, 0.51, 10.73], [8.55, 1.0, 2.55], [7.13, 10.57, 6.39], [3.75, 0.41, 6.28], [6.33, 5.0, 1.88], [3.7, 8.7, 6.93], [7.14, 5.43, 8.21], [3.15, 6.48, 8.25], [2.03, 3.51, 8.82], [4.58, 1.03, 2.55], [0.93, 3.86, 3.64], [6.53, 2.18, 1.16], [9.41, 4.03, 0.16], [8.7, 9.04, 4.58], [2.75, 9.07, 9.57], [4.6, 6.09, 6.07], [5.05, 5.48, 9.85], [8.01, 6.49, 10.49], [0.77, 5.2, 1.29], [0.02, 1.38, 3.85], [1.89, 6.9, 10.54], [0.92, 7.9, 2.25], [1.01, 0.05, 6.65], [3.25, 9.2, 1.75], [10.35, 9.9, 2.43], [9.44, 0.21, 8.41], [8.64, 2.17, 5.27], [6.28, 4.7, 4.64], [8.69, 7.32, 6.77]], "Ti": [[10.34, 0.8, 2.09], [3.38, 7.83, 0.51], [5.49, 0.66, 5.87], [1.58, 4.05, 7.13], [4.66, 1.82, 0.64], [1.53, 7.22, 8.69], [9.58, 9.8, 9.81], [5.37, 5.6, 3.27], [4.54, 4.01, 5.54], [4.49, 8.83, 8.7], [9.93, 8.29, 3.52], [3.03, 7.01, 6.23], [1.91, 10.54, 10.64], [1.43, 9.6, 2.78], [10.44, 3.92, 1.66], [5.26, 5.78, 8.11], [4.6, 10.2, 2.88]]}}, "density": {"method": "The volume that VASP's r²SCAN+rVV10 gave after the learned potential's quench.", "known_error": "It was 4% from the measured density (root mean square) in 45 oxide glasses and dense films.", "g_per_cm3": 5.87}, "thermal_conductivity": {"method": "Calculated by the harmonic theory of Allen and Feldman, in r²SCAN+rVV10 without spin, by our plane-wave PAW DFT code. That relaxed the cell's atoms again at its volume, to 0.003 eV/Å, and found its force constants by perturbation theory, at 500 eV and Γ. They were interpolated to 4×4×4 wavevectors, with the long-ranged forces of the Born charges. A mode's diffusivity sums its couplings to the others by the heat flux, and we gave that sum's delta function a Gaussian's standard deviation of 1.1 meV, which is four spacings of the lower half of the modes. The modes have Bose–Einstein statistics, and the structure is frozen at every temperature. Anharmonicity, the long free paths of sound waves, any electrons' heat and a film's interfaces are left out.", "known_error": "It usually reads low, and it failed its check on films. For about 55 bulk oxide glasses at room temperature, it gave a median 0.8 of the measured value, and 0.65 to 1.1 for eight in ten. About a quarter of those were measured as diffusivities, which we multiplied by our own heat capacities. For 19 oxide and nitride films the median was 0.8 too, but that range was 0.5 to 1.6, and it predicted the changes between one laboratory's films no better than assuming none. In–Zn and In–Ga–Zn oxides read 0.45 to 0.75, and no oxide of Hf or Zr could be checked. Other temperatures are nearly unchecked, and the cold values can be much lower still, as Si₃N₄'s was at 100 K.", "at_300_k_w_per_m_k": 0.806, "along_x_y_and_z_at_300_k_w_per_m_k": [0.765, 0.805, 0.85], "by_temperature_w_per_m_k": {"100 K": 0.386, "150 K": 0.544, "200 K": 0.662, "250 K": 0.746, "300 K": 0.806, "400 K": 0.882, "500 K": 0.924, "600 K": 0.949}}, "dielectric_response": {"method": "Perturbation theory in r²SCAN+rVV10 by our DFT code, on a shifted 2×2×2 mesh, with the ions' part from the harmonic modes at Γ. One soft mode can dominate that part in a cell.", "known_error": "These weren't themselves checked against measurements. In 356 oxide cells both constants were a median 2% above those of a method in VASP, whose static constant erred by about 25% against measured oxides. That one was 1.6 to 1.8 times too high for five of nine films with much La or Zr, and only 0.4 to 0.6 of the four highest measured constants, those of Nb₂O₅, SrTa₂O₆, LaLuO₃ and a bismuth borate.", "electronic_dielectric_constant": 4.66, "static_dielectric_constant": 25.4, "mean_born_charges_e": {"Hf": 4.96, "La": 4.37, "O": -2.5, "Ti": 4.59}}, "run_times": ["r²SCAN+rVV10 relaxation, perturbation theory with a field and Allen–Feldman sums in our DFT code (99 atoms): 698 s on 16 vCPUs (AMD EPYC)."]}